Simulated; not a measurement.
{"formula": "RaAu2O4", "space_group": "I4_1/a", "property": "spin–orbit splittings at the band edges", "method": {"name": "r²SCAN with spin–orbit coupling", "program": "dft", "known_error": "In our tests on 11 semiconductors with no atom heavier than tellurium, r²SCAN's split-off energies were typically 5% under the measured ones (in Carrier and Wei, arXiv:cond-mat/0403409), while its gaps are usually too narrow, and its spin splittings have had only one test against measurement (Sakano et al., arXiv:1205.3005)."}, "notes": ["The bands, and so the gap, were made self-consistent with spin–orbit coupling, with no atom moved.", "The crystal has an inversion, which with time reversal keeps every level twofold, so no band's spins are split.", "Coordinates of k are in the reciprocal axes of the conventional cell.", "The remaining notes are on the crystal's structure and ground state.", "Nearly all the compounds of Ra from which the hull is built are copies of like elements' compounds, so a missing competing phase is likelier than usual.", "In our tests on compounds of Rh, Ir, Pd, Pt or Au with oxygen or a halogen, the gap in r²SCAN was typically 30 to 50% narrower than HSE06's, which may itself be too wide."], "values": {"r²SCAN_gap_without_the_coupling_eV": 1.79, "r²SCAN_gap_with_the_coupling_eV": 1.76, "valence_top_at": "Γ", "conduction_bottom_at": "near k = (0, 0, 0.46)", "valence_spin_splitting_meV": 0, "valence_spin_splitting_coefficient_α_eV_Å": 0, "conduction_spin_splitting_meV": 0, "conduction_spin_splitting_coefficient_α_eV_Å": 0}, "structure": {"origin_choice": 2, "cell": {"a": 6.613, "c": 10.279}, "sites": [["Ra", "4a", 0, 0.25, 0.125], ["Au", "8d", 0, 0, 0.5], ["O", "16f", 0.1495, 0.008, 0.3304]], "relaxed_in": "r²SCAN", "starting_structure": "a guess, made by putting other elements into another crystal's structure, with its cell estimated from like compounds, by learned potentials and a fit to DFT's volumes"}, "ground_state": {"method": "r²SCAN", "program": "dft", "energy_above_hull_meV_per_atom": 0, "magnetic_order": "none"}, "notes_on_the_results": {"notes": ["Without the coupling, the valence edge at Γ has three levels within 212 meV. With it, the second pair of levels there lies 17 meV lower than the first, and the third 258 meV lower. The closest fit to one threefold level has a split-off energy of 51 meV. That doesn't count as a value, since the fit misses one of the levels by 22 meV.", "Without the coupling, the conduction edge isn't a threefold level that lies clear of the other bands, so it gets no split-off energy."]}, "run_times": {"this_property": ["r²SCAN+SOC single point with band energies (14 atoms, 4×4×4 k-mesh, with a search for the band edges over many further k-points): 4.1 min on 16 vCPUs (Intel Xeon)."]}}